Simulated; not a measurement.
{"material": "AlN with Sc on 16.7% of the cation sites, with the dopants in quasi-random arrangement 2, stress-free", "wanted": "its permittivity, stiffness and piezoelectric constants", "series": ["AlN with 8 Sc on cation sites, in a cell of 48 formula units, stress-free: the dopants' arrangement changes", "AlN with 8 X on cation sites, in a cell of 48 formula units, with the dopants in quasi-random arrangement 2, stress-free: the element X changes", "AlN with n Sc on cation sites, in a cell of 48 formula units, with the dopants in quasi-random arrangement 2, stress-free: the number n changes"], "method": "Plane-wave PAW DFT in our DFT code, at 0 K, in a neutral periodic cell of 48 formula units, Al40Sc8N48, with a smooth cutoff centred at 570 eV (510 in HSE06). Structures were searched with the learned potential PET-MAD, and relaxed on the forces of r²SCAN+rVV10. The cations are in one fixed quasi-random arrangement. The cell's a and c are relaxed, and it keeps its hexagonal shape. Values in r²SCAN, PBEsol, LDA and HSE06 are each relaxed again in that functional, on its own lattice. Gaps are between the last filled and the first empty level on four k-points that include Γ, after a search for lower electronic states. Optical permittivities and Born charges are by perturbation theory, on k-points that our DFT code refines. The ions' harmonic response, the stiffness and the Berry phases are by finite differences on the k-point (¼, ¼, ¼), and in HSE06 on those four points.", "definitions": "Permittivities are relative and at fixed strain, stiffnesses are at fixed field, and piezoelectric constants are the proper ones. All are those of one domain, with no part from moving walls, hopping defects or a change of phase. Axis 3 is c, from a cation to the anion that it bonds along c, and the tensors are averaged about it. d33f = e33/C33 and e31f = e31 − e33·C13/C33 are a clamped film's, kt² = e33²/(e33² + ε₀·ε33·C33), and the sound speed is the longitudinal one at open circuit. The effective polar frequency is that at which one vibration with all the Born charges' strength would give the ions' part of the permittivity. The shifts are means along axis 3, for a field or a strain along it, and linearity is tested only there. Coordinations are Hoppe's effective ones.", "known_errors": ["Mean errors of r²SCAN+rVV10 against measurements at room temperature, with marks that were set beforehand: undoped wurtzites' stiffness, 5% on 15 values (mark 10%); undoped wurtzites' piezoelectric constants, 17% on 6 values (mark 20%); undoped wurtzites' static permittivity, 8% on 5 values (mark 15%); AlScN's stiffness, 5% on 14 values (mark 10%) and 8% on 6 changes with doping (mark 50%); AlScN's piezoelectric constants e, 10% on 11 values (mark 20%) and 22% on 2 changes with doping (mark 50%); AlScN's piezoelectric constants d, 13% on 7 values (mark 30%); d33 in wurtzite alloys other than AlScN, 57% on 4 values (mark 30%), which misses; their gain in d33, 37% on 6 changes with doping (mark 50%); AlN alloys' coupling, 36% on 7 values (mark 30%) and 65% on 2 changes with doping (mark 50%), which misses; AlN alloys' sound speed, 6% on 5 values (mark 7%) and 20% on 3 changes with doping (mark 50%); AlN alloys' static permittivity, 19% on 8 values (mark 20%); wurtzites' optical permittivity, 12% on 11 values (mark 10%) and 37% on 5 changes with doping (mark 50%), which misses.", "For AlN and its alloys alone, the sizes were off by these amounts: static permittivity −35 to +15% (9 values); constants e −13 to +24% (14 values); constants d −22 to +28% (9 values); coupling −4 to +94% (7 values); stiffness −16 to +14% (19 values); optical permittivity −6 to −3% (3 values).", "Most alloys' measured values are films' or resonators', and laboratories differ by up to about half, so that error may not all be the method's. Strained films, GaN's piezoelectric constants and hosts other than AlN, GaN and ZnO weren't checked against measurements.", "Against denser k-meshes, in three alloys, the semilocal permittivities, stiffnesses and e33 moved by 0.2% at most, and the shears' e by under 2%.", "In 8 polar cells VASP, along our DFT code's patterns of shifts, differed on average by 12.6% in the ions' part of ε33, 1.2% in e33 and 0.3% in C33.", "In 12 nitride alloys, the standard deviation between two or three quasi-random arrangements was 0 to 8% in e33, 1 to 12% in d33f and 0 to 5% in ε33."], "phases": {"wurtzite": {"static_permittivity_33": {"r²SCAN+rVV10": 10.77, "r²SCAN": 10.79, "PBEsol": 11.51, "LDA": 11.26, "HSE06": 10.71}, "static_permittivity_11": {"r²SCAN+rVV10": 8.63, "r²SCAN": 8.66, "PBEsol": 9.16, "LDA": 8.97, "HSE06": 8.52}, "optical_permittivity_33": {"r²SCAN+rVV10": 4.79, "r²SCAN": 4.78, "PBEsol": 5.24, "LDA": 5.15, "HSE06": 4.63}, "optical_permittivity_11": {"r²SCAN+rVV10": 4.6, "r²SCAN": 4.58, "PBEsol": 4.99, "LDA": 4.92, "HSE06": 4.45}, "e33_C_per_m2": {"r²SCAN+rVV10": 1.93, "r²SCAN": 1.87, "PBEsol": 2.02, "LDA": 2.11, "HSE06": 1.95}, "e31_C_per_m2": {"r²SCAN+rVV10": -0.67, "r²SCAN": -0.64, "PBEsol": -0.7, "LDA": -0.73, "HSE06": -0.67}, "e15_C_per_m2": {"r²SCAN+rVV10": -0.29, "r²SCAN": -0.27, "PBEsol": -0.3, "LDA": -0.32, "HSE06": -0.28}, "d33_pm_per_V": {"r²SCAN+rVV10": 10.0, "r²SCAN": 9.5, "PBEsol": 11.9, "LDA": 12.2, "HSE06": 10.2}, "d31_pm_per_V": {"r²SCAN+rVV10": -3.8, "r²SCAN": -3.6, "PBEsol": -4.6, "LDA": -4.7, "HSE06": -3.9}, "d15_pm_per_V": {"r²SCAN+rVV10": -2.6, "r²SCAN": -2.5, "PBEsol": -3.0, "LDA": -3.1, "HSE06": -2.6}, "d33f_pm_per_V": {"r²SCAN+rVV10": 6.67, "r²SCAN": 6.42, "PBEsol": 7.64, "LDA": 7.73, "HSE06": 6.81}, "e31f_C_per_m2": {"r²SCAN+rVV10": -1.5, "r²SCAN": -1.42, "PBEsol": -1.64, "LDA": -1.74, "HSE06": -1.52}, "thickness_coupling_kt2_percent": {"r²SCAN+rVV10": 11.9, "r²SCAN": 11.2, "PBEsol": 13.1, "LDA": 14.1, "HSE06": 12.3}, "C33_GPa": {"r²SCAN+rVV10": 290, "r²SCAN": 291, "PBEsol": 264, "LDA": 274, "HSE06": 287}, "C11_GPa": {"r²SCAN+rVV10": 354, "r²SCAN": 352, "PBEsol": 331, "LDA": 346, "HSE06": 354}, "C12_GPa": {"r²SCAN+rVV10": 146, "r²SCAN": 143, "PBEsol": 142, "LDA": 151, "HSE06": 146}, "C13_GPa": {"r²SCAN+rVV10": 124, "r²SCAN": 122, "PBEsol": 123, "LDA": 131, "HSE06": 125}, "C44_GPa": {"r²SCAN+rVV10": 110, "r²SCAN": 110, "PBEsol": 101, "LDA": 105, "HSE06": 111}, "sound_speed_along_c_km_per_s": {"r²SCAN+rVV10": 9.93, "r²SCAN": 9.93, "PBEsol": 9.57, "LDA": 9.67, "HSE06": 9.91}, "gap_eV": {"r²SCAN+rVV10": 4.26, "r²SCAN": 4.28, "PBEsol": 3.78, "LDA": 3.78, "HSE06": 5.17}, "lattice_constants_A": {"r²SCAN+rVV10": [3.18, 5.002], "r²SCAN": [3.183, 5.011], "PBEsol": [3.187, 5.002], "LDA": [3.162, 4.958], "HSE06": [3.181, 4.998]}, "what_explains_them_in_r²SCAN+rVV10": {"c_over_a": 1.573, "mean_u": 0.3868, "least_and_most_buckling_of_a_column_A": [0.35, 0.62], "volume_per_cation_site_A3": 21.9, "density_g_per_cm3": 3.336, "by_element": {"Al": {"coordination": 4.0, "bond_A": 1.899, "bader_charge_e": 2.5, "born_charge_11_33_e": [2.58, 2.72], "shift_against_N_pm_per_MV_per_cm": 0.23, "shift_against_N_pm_per_percent_of_strain": 0.95}, "Sc": {"coordination": 4.0, "bond_A": 2.061, "bader_charge_e": 1.88, "born_charge_11_33_e": [2.97, 3.19], "shift_against_N_pm_per_MV_per_cm": 0.37, "shift_against_N_pm_per_percent_of_strain": 2.26}, "N": {"coordination": 3.9, "bond_A": 1.916, "bader_charge_e": -2.39, "born_charge_11_33_e": [-2.65, -2.8]}}, "largest_shear_stress_that_the_held_shape_leaves_GPa": 0.7, "effective_polar_frequency_11_33_per_cm": [643, 558], "ions'_part_of_the_permittivity_33": {"linear": 5.97, "between fields of ±1 MV/cm": 5.97}, "with_the_ions_clamped": {"e33_C_per_m2": -0.49, "C33_GPa": 414}, "ions'_part_of_e33_C_per_m2": {"linear": 2.42, "between strains of ±0.5%": 2.42}}}}, "changes": {"from": "AlN with Sc on 16.7% of the cation sites, stress-free", "the wurtzite phase's static permittivity along c": {"r²SCAN+rVV10": -0.15, "r²SCAN": -0.15, "PBEsol": -0.15, "LDA": -0.15, "HSE06": -0.15, "methods_agree_on_the_sign": "yes"}, "the wurtzite phase's e33, in C/m²": {"r²SCAN+rVV10": -0.06, "r²SCAN": -0.05, "PBEsol": -0.06, "LDA": -0.07, "HSE06": -0.06, "methods_agree_on_the_sign": "yes"}, "the wurtzite phase's d33 with its plane clamped, in pm/V": {"r²SCAN+rVV10": -0.31, "r²SCAN": -0.29, "PBEsol": -0.35, "LDA": -0.37, "HSE06": -0.3, "methods_agree_on_the_sign": "yes"}, "the wurtzite phase's thickness coupling kt², in %": {"r²SCAN+rVV10": -0.7, "r²SCAN": -0.6, "PBEsol": -0.7, "LDA": -0.8, "HSE06": -0.6, "methods_agree_on_the_sign": "yes"}, "the wurtzite phase's C33, in GPa": {"r²SCAN+rVV10": 5, "r²SCAN": 4, "PBEsol": 4, "LDA": 5, "HSE06": 4, "methods_agree_on_the_sign": "yes"}}, "r²SCAN+rVV10_structure_of_the_wurtzite_phase": {"cell_A": [[9.539, 0.0, 0.0], [0.0, 11.015, 0.0], [0.0, 0.0, 10.003]], "fractional_positions": {"Al": "0.9983 0.0018 0.9973; 0.1574 0.2515 0.0014; 0.0038 0.1692 0.2506; 0.1632 0.4186 0.2541; 0.9964 0.0004 0.5041; 0.1636 0.2543 0.5006; 0.0027 0.1683 0.7509; 0.1600 0.4148 0.7475; 0.9954 0.4976 0.0009; 0.1573 0.7510 0.0011; 0.0008 0.6616 0.2503; 0.1631 0.9159 0.2534; 0.9976 0.5005 0.5009; 0.1605 0.7476 0.5002; 0.0016 0.6652 0.7512; 0.1613 0.9148 0.7498; 0.3311 0.1692 0.2543; 0.4970 0.2557 0.5052; 0.3254 0.1694 0.7492; 0.5006 0.4231 0.7472; 0.3290 0.6710 0.2560; 0.5022 0.9145 0.2554; 0.3296 0.5024 0.5063; 0.5040 0.7455 0.5020; 0.3277 0.6712 0.7457; 0.5020 0.9136 0.7484; 0.6728 0.0008 0.0007; 0.8385 0.2489 0.0029; 0.6661 0.1655 0.2560; 0.8365 0.4165 0.2503; 0.6711 0.9937 0.5021; 0.8388 0.2522 0.4978; 0.8379 0.4182 0.7512; 0.6782 0.5011 0.9984; 0.8394 0.7445 0.9990; 0.6711 0.6642 0.2541; 0.6712 0.4998 0.5041; 0.8360 0.7486 0.5027; 0.6728 0.6641 0.7477; 0.8355 0.9114 0.7530", "Sc": "0.3276 0.9994 0.9981; 0.5043 0.2495 0.9915; 0.4991 0.4208 0.2510; 0.3322 0.9997 0.4916; 0.3232 0.5038 0.9893; 0.5063 0.7485 0.9942; 0.6725 0.1646 0.7368; 0.8373 0.9157 0.2433", "N": "0.0145 0.0094 0.1857; 0.1674 0.2541 0.1932; 0.0017 0.1657 0.4409; 0.1640 0.4196 0.4455; 0.9975 0.0018 0.6947; 0.1640 0.2505 0.6890; 0.9988 0.1655 0.9416; 0.1471 0.4094 0.9352; 0.0004 0.4972 0.1921; 0.1633 0.7518 0.1933; 0.9981 0.6636 0.4408; 0.1498 0.9095 0.4414; 0.9995 0.5026 0.6904; 0.1624 0.7511 0.6887; 0.0010 0.6617 0.9420; 0.1491 0.9100 0.9374; 0.3326 0.9984 0.2151; 0.5000 0.2409 0.1994; 0.3317 0.1825 0.4427; 0.5003 0.4221 0.4589; 0.3317 0.9990 0.7044; 0.4871 0.2570 0.6970; 0.3168 0.1751 0.9368; 0.5128 0.4288 0.9382; 0.3184 0.5094 0.1975; 0.5013 0.7474 0.2040; 0.3314 0.6685 0.4479; 0.5141 0.9078 0.4435; 0.3281 0.5026 0.6996; 0.5011 0.7457 0.6956; 0.3185 0.6807 0.9326; 0.5132 0.9251 0.9359; 0.6561 0.0046 0.1909; 0.8338 0.2490 0.1962; 0.6666 0.1661 0.4535; 0.8337 0.4165 0.4405; 0.6696 0.9834 0.6890; 0.8503 0.2586 0.6855; 0.6856 0.1604 0.9424; 0.8354 0.4124 0.9421; 0.6800 0.5040 0.1883; 0.8359 0.7366 0.1884; 0.6708 0.6639 0.4455; 0.8357 0.9148 0.4501; 0.6714 0.4990 0.6924; 0.8379 0.7476 0.6929; 0.6852 0.6600 0.9348; 0.8352 0.9124 0.9487"}}, "run_times": ["one phase's search with PET-MAD, and its r²SCAN+rVV10 relaxations in our DFT code (96 atoms): 163 s on 4 vCPUs (AMD EPYC).", "one phase's search with PET-MAD, and its r²SCAN+rVV10 relaxations in our DFT code (96 atoms): 234 s on 8 vCPUs (AMD EPYC).", "r²SCAN+rVV10 relaxations and responses to fields and strains, for 1 phase, in our DFT code (96 atoms): 797 s on 8 vCPUs (AMD EPYC).", "the phases relaxed again in r²SCAN, in our DFT code, with steps from PET-MAD (96 atoms): 39 s on 4 vCPUs (AMD EPYC).", "r²SCAN relaxations and responses to fields and strains, for 1 phase, in our DFT code (96 atoms): 631 s on 8 vCPUs (AMD EPYC).", "the phases relaxed again in PBEsol, in our DFT code, with steps from PET-MAD (96 atoms): 31 s on 4 vCPUs (AMD EPYC).", "PBEsol relaxations and responses to fields and strains, for 1 phase, in our DFT code (96 atoms): 304 s on 8 vCPUs (AMD EPYC).", "the phases relaxed again in LDA, in our DFT code, with steps from PET-MAD (96 atoms): 36 s on 4 vCPUs (AMD EPYC).", "LDA relaxations and responses to fields and strains, for 1 phase, in our DFT code (96 atoms): 255 s on 8 vCPUs (AMD EPYC).", "HSE06 relaxations and responses to fields and strains, for 1 phase, in our DFT code (96 atoms): 111 s on one H100."]}